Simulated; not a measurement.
{"molecule": "Pt(OH)(dmap)", "what": "How (1-dimethylamino-2-propoxo)(hydroxo)platinum ionises, takes up an electron and breaks into ions, in the gas", "formula": "C5H13NO2Pt", "ligands": {"OH": "hydroxo", "dmap": "1-dimethylamino-2-propoxo"}, "about": "Each species is calculated as one molecule in vacuum, in its lowest form found. Molecules are chosen to fill series, and some have never been made.", "series": ["The ions of M(OH)(dmap), in the gas", "The ions of Pt(OH)X, in the gas", "Ions by the loss of OH from M(OH)(dmap), in the gas", "Ions by the loss of OH from Pt(OH)X, in the gas", "Ions by the loss of dmap from M(OH)(dmap), in the gas", "Ions by the loss of X from Pt(OH)X, in the gas"], "method": {"program": "PySCF 2.15.1, with density fitting. Our own code converges most of its orbitals, by direct minimisation, moves the atoms, and does some of its sums in a faster order.", "structures": "Relaxed in ωB97X-D3(BJ) and def2-TZVP (def2-SVP on C and H past 12 atoms), with core potentials beyond Kr, and with diffuse s and p functions for an anion. Differences of its forces gave the harmonic vibrations. Hirshfeld's charges and spins rest on spherical, spin-restricted Hartree–Fock atoms in their ground configurations, with fractional fillings.", "search": "A neutral's shapes, conformers and spins were searched with the learned potential OrbMol-v2, and then with DFT. Each ion was relaxed in its likely spins, first in def2-SVP, from the neutral's structure, from forms that the potential proposed and, with up to 8 atoms, from stretched and bent ones. dmap⁺ also started with a hydrogen moved on to the radical's N, O or S. An ion is given in the lowest form that any start reached, even if its bonds changed. Other isomers weren't searched for, and may lie lower.", "energies": "Differences of single points on those structures, with all electrons and scalar relativity (X2C), in x2c-TZVPPall with diffuse s, p and d functions (on H, x2c-TZVPall with a diffuse s). Each electronic state is the lowest found in ωB97X-D3(BJ), and the other methods start from it. Open shells are unrestricted, and so is a singlet where that was found to lower it. The main method is ωB97M-V, whose VV10 term is added after convergence, and B2GP-PLYP is a double hybrid. Each species has the spin that is lowest in ωB97M-V, unless all three other functionals put another lower. PBE0, and r²SCAN more so, tend to spread a hole or an extra electron too widely, which makes such ions too stable. An anion counts only if it holds its electron, in ωB97M-V and at its own structure, since the energy of one that doesn't depends on the basis.", "shared_terms": "Every method's value includes the same spin–orbit shift, from two-component X2C with Boettger's screening, in a split-valence basis, with 30% exact and 70% non-collinear Slater exchange, whose spin part is scaled where a transition metal's spin would otherwise change. In tests that scaling itself lowered a state by up to 0.14 eV (2% of an ionisation energy), and which states had it isn't recorded. The shift can also miss much of a degenerate level's lowering, which matters most in small radicals of heavy metals. Adiabatic values and thresholds are for 0 K, with the same unscaled zero-point energies. Vertical ones have none. An affinity is positive where the anion lies below the neutral.", "neutrals_whose_search_was_refined_in_PBE0-D3(BJ)_in_dft": ["Pt(OH)(dmap)", "Pt(dmap)", "OH", "dmap"]}, "checks_against_measurements": ["On 24 measured vertical ionisation energies of transition metals' compounds (d⁰ and d¹⁰ halides and oxides, metallocenes and two carbonyls), ωB97M-V is off by a mean of 0.22 eV (2.3%), which passes the limit of 5% that was set beforehand, as do its trends. It had no case like this one, so this counts as unchecked.", "On 23 measured adiabatic ionisation energies of transition metals' compounds (small oxides, carbonyls, Cp compounds and three monofluorides), ωB97M-V is off by a mean of 0.22 eV (2.9%), which passes the limit of 5% that was set beforehand, as do its trends. It had no case like this one, so this counts as unchecked.", "On 36 measured adiabatic electron affinities of transition metals' compounds (mostly oxides and carbonyls, with only two halides), ωB97M-V is off by a mean of 0.20 eV (9.8%), which passes the limit of 12% that was set beforehand, as do its trends. It had no case like this one, so this counts as unchecked.", "On 14 measured vertical detachment energies (two thirds of them of metal halides' closed-shell anions), ωB97M-V is off by a mean of 0.13 eV (2.7%), but that is too few to judge. It gave no value for 1 more. Its mean signed error is -2.0%, and its largest is 0.22 eV. Its differences between related molecules are 17% off, and 5 of the 5 that are clearly not zero have the right sign. The other methods' mean errors are PBE0-D3(BJ) 11.1% on 14, r²SCAN-D4 15.0% on 14, B2GP-PLYP-D3(BJ) 5.4% on 14, CCSD(T) 1.2% on 14.", "On 16 measured thresholds of dissociative ionisation (of halomethanes, three hydrides and three carbonyls), ωB97M-V is off by a mean of 0.25 eV (2.1%), which passes the limit of 3% that was set beforehand, as do its trends. It had no case like this one, so this counts as unchecked.", "Vertical affinities and the other thresholds have no check of their own."], "check_of_the_search": "120 of these molecules, of up to 25 atoms, were drawn at random and calculated again from other starts, with twice the search. Of 63 main-group ones, 59 kept their ionisation energies and adiabatic affinity within 0.05 eV (about 0.5% of an ionisation energy), and in 1 a value changed by over 0.2 eV or only one search found the ion. Of 57 with a transition metal, 54 kept their ionisation energies and adiabatic affinity within 0.05 eV (about 0.5% of an ionisation energy), and in none a value changed by over 0.2 eV or only one search found the ion.", "check_in_a_second_code": "Psi4 1.11 repeated ωB97M-V's single points for 56 small molecules drawn at random, from its own first guess and with no search for the electronic state. Of 99 adiabatic ionisation energies and affinities, 88 agree within 0.02 eV (about 0.2% of an ionisation energy, or 1% of an affinity), and 9 differ by over 0.1 eV. In 8 of those Psi4's total energies are the higher, as they would be if it stopped in a higher state. The median difference is 0.3 meV. ", "doubts": ["Some of these results are doubtful; see the notes after them."], "ionisation": {"vertical_ionisation_energy": {"eV": {"ωB97M-V": 7.81, "PBE0-D3(BJ)": 7.55, "r²SCAN-D4": 7.32, "B2GP-PLYP-D3(BJ)": 7.59}, "agreement": "They agree on its sign, and span 0.49 eV (6% of ωB97M-V's).", "of_which_eV": {"spin–orbit": -0.1}}, "adiabatic_ionisation_energy": {"eV": {"ωB97M-V": 7.23, "PBE0-D3(BJ)": 7.04, "r²SCAN-D4": 6.93, "B2GP-PLYP-D3(BJ)": 7.13}, "agreement": "They agree on its sign, and span 0.30 eV (4% of ωB97M-V's).", "of_which_eV": {"zero-point": 0.03, "spin–orbit": -0.02}}, "the_ion's_relaxation_from_the_neutral's_structure_in_ωB97M-V_eV": -0.68, "the_orbital_that_is_emptied_in_ωB97M-V": {"percent_on": {"Pt 5d": 52, "O 2p": 37, "Pt 6s": 6}, "rms_radius_Å": 1.6, "without_that_electron_it_is_a": "doublet"}}, "attachment": {"vertical_electron_affinity": {"eV": {"ωB97M-V": 0.19, "PBE0-D3(BJ)": 0.25, "r²SCAN-D4": 0.34, "B2GP-PLYP-D3(BJ)": 0.22}, "agreement": "They agree on its sign, and span 0.15 eV (79% of ωB97M-V's).", "of_which_eV": {"spin–orbit": -0.06}}, "adiabatic_electron_affinity": {"eV": {"ωB97M-V": 1.11, "PBE0-D3(BJ)": 0.98, "r²SCAN-D4": 0.95, "B2GP-PLYP-D3(BJ)": 1.01}, "agreement": "They agree on its sign, and span 0.16 eV (14% of ωB97M-V's).", "of_which_eV": {"zero-point": 0.12, "spin–orbit": -0.02}}, "anion's_vertical_detachment_energy": {"eV": {"ωB97M-V": 1.89, "PBE0-D3(BJ)": 1.86, "r²SCAN-D4": 1.82, "B2GP-PLYP-D3(BJ)": 2.0}, "agreement": "They agree on its sign, and span 0.18 eV (10% of ωB97M-V's)."}, "the_ion's_relaxation_from_the_neutral's_structure_in_ωB97M-V_eV": -0.75, "the_extra_electron's_orbital_in_the_relaxed_anion_in_ωB97M-V": {"percent_on": {"Pt 5d": 42, "Pt 6s": 31, "N 2p": 12, "O 2p": 5}, "rms_radius_Å": 1.8, "note": "One of the two states is a broken-symmetry singlet, which can make this orbital too local.", "without_that_electron_it_is_a": "singlet"}}, "breaking": {"a_threshold_is": "The least energy that an electron has to bring, for two parts at rest in their lowest forms. An ion can appear later than that, since no barrier or rate of breaking is calculated, and attachment happens only at the molecule's resonances, which aren't calculated either. A negative threshold means that the step gives out energy. To break a bond into neutrals or an ion pair, an electron usually has to excite the molecule first, which can take several eV more than the energy given. Only the breaks that are listed were calculated, and another, such as one within a ligand or the loss of H2 or HX, may need less.", "breaks": [{"parts": [{"species": "Pt(dmap)", "name": "(1-dimethylamino-2-propoxo)platinum", "spins": {"Pt(dmap)": "doublet", "Pt(dmap)⁺": "singlet", "Pt(dmap)⁻": "singlet"}, "in_ωB97M-V_eV": {"adiabatic ionisation energy": 6.35, "adiabatic electron affinity, to Pt(dmap)⁻ (rearranged)": 1.18}, "notes": ["Pt(dmap)⁻ has 1 stretched or broken Pt–N bond (4.73 Å).", "In the search's def2-SVP, the lowest form with the neutral's bonds is a triplet 0.4 eV higher, which may not be a minimum."]}, {"species": "OH", "name": "hydroxyl radical", "spins": {"OH": "doublet", "OH⁺": "triplet", "OH⁻": "singlet"}, "in_ωB97M-V_eV": {"adiabatic ionisation energy": 12.98, "adiabatic electron affinity": 1.7}}], "thresholds": [{"bond dissociation energy at 0 K": "Pt(OH)(dmap) → Pt(dmap) + OH", "eV": {"ωB97M-V": 3.94, "PBE0-D3(BJ)": 3.97, "r²SCAN-D4": 4.15, "B2GP-PLYP-D3(BJ)": 4.08}, "agreement": "They agree on its sign, and span 0.21 eV (5% of ωB97M-V's).", "of_which_eV": {"zero-point": -0.19, "spin–orbit": 0.06}}, {"dissociative ionisation": "e⁻ + Pt(OH)(dmap) → Pt(dmap)⁺ + OH + 2 e⁻", "eV": {"ωB97M-V": 10.29, "PBE0-D3(BJ)": 10.23, "r²SCAN-D4": 10.38, "B2GP-PLYP-D3(BJ)": 10.27}, "agreement": "They agree on its sign, and span 0.15 eV (1% of ωB97M-V's).", "of_which_eV": {"zero-point": -0.14, "spin–orbit": 0.0}, "dissociation_energy_of_Pt(OH)(dmap)⁺_into_these_in_ωB97M-V_eV": 3.06}, {"dissociative ionisation": "e⁻ + Pt(OH)(dmap) → Pt(dmap) + OH⁺ + 2 e⁻", "eV": {"ωB97M-V": 16.92, "PBE0-D3(BJ)": 16.93, "r²SCAN-D4": 17.15, "B2GP-PLYP-D3(BJ)": 17.01}, "agreement": "They agree on its sign, and span 0.23 eV (1% of ωB97M-V's).", "of_which_eV": {"zero-point": -0.23, "spin–orbit": 0.06}, "dissociation_energy_of_Pt(OH)(dmap)⁺_into_these_in_ωB97M-V_eV": 9.69}, {"dissociative attachment": "e⁻ + Pt(OH)(dmap) → Pt(dmap)⁻ (rearranged) + OH", "eV": {"ωB97M-V": 2.76, "PBE0-D3(BJ)": 2.73, "r²SCAN-D4": 2.84, "B2GP-PLYP-D3(BJ)": 2.71}, "agreement": "They agree on its sign, and span 0.13 eV (5% of ωB97M-V's).", "of_which_eV": {"zero-point": -0.25, "spin–orbit": 0.03}, "dissociation_energy_of_Pt(OH)(dmap)⁻_into_these_in_ωB97M-V_eV": 3.87}, {"dissociative attachment": "e⁻ + Pt(OH)(dmap) → Pt(dmap) + OH⁻", "eV": {"ωB97M-V": 2.24, "PBE0-D3(BJ)": 2.39, "r²SCAN-D4": 2.54, "B2GP-PLYP-D3(BJ)": 2.34}, "agreement": "They agree on its sign, and span 0.30 eV (13% of ωB97M-V's).", "of_which_eV": {"zero-point": -0.19, "spin–orbit": 0.06}, "dissociation_energy_of_Pt(OH)(dmap)⁻_into_these_in_ωB97M-V_eV": 3.34}, {"ion pair": "e⁻ + Pt(OH)(dmap) → Pt(dmap)⁺ + OH⁻ + e⁻", "eV": {"ωB97M-V": 8.59, "PBE0-D3(BJ)": 8.65, "r²SCAN-D4": 8.77, "B2GP-PLYP-D3(BJ)": 8.53}, "agreement": "They agree on its sign, and span 0.24 eV (3% of ωB97M-V's).", "of_which_eV": {"zero-point": -0.13, "spin–orbit": 0.0}}]}, {"parts": [{"species": "Pt(OH)", "name": "hydroxoplatinum", "spins": {"Pt(OH)": "doublet", "Pt(OH)⁺": "triplet", "Pt(OH)⁻": "singlet"}, "in_ωB97M-V_eV": {"adiabatic ionisation energy": 9.07, "adiabatic electron affinity": 1.7}}, {"species": "dmap", "name": "1-dimethylamino-2-propoxyl radical", "spins": {"dmap": "doublet", "dmap⁺": "singlet", "dmap⁻": "singlet"}, "in_ωB97M-V_eV": {"adiabatic ionisation energy, to dmap⁺ (rearranged)": 4.3, "adiabatic electron affinity": 1.8}, "notes": ["dmap⁺ has 1 stretched or broken C–H bond (2.26 Å) and 1 new N–H contact at a bonding distance (1.04 Å).", "In the search's def2-SVP, the lowest form with the neutral's bonds is a triplet 3.4 eV higher, which may not be a minimum."]}], "thresholds": [{"bond dissociation energy at 0 K": "Pt(OH)(dmap) → Pt(OH) + dmap", "eV": {"ωB97M-V": 4.06, "PBE0-D3(BJ)": 3.95, "r²SCAN-D4": 3.96, "B2GP-PLYP-D3(BJ)": 4.4}, "agreement": "They agree on its sign, and span 0.45 eV (11% of ωB97M-V's).", "of_which_eV": {"zero-point": -0.2, "spin–orbit": -0.09}}, {"dissociative ionisation": "e⁻ + Pt(OH)(dmap) → Pt(OH)⁺ + dmap + 2 e⁻", "eV": {"ωB97M-V": 13.13, "PBE0-D3(BJ)": 13.1, "r²SCAN-D4": 13.27, "B2GP-PLYP-D3(BJ)": 13.66}, "agreement": "They agree on its sign, and span 0.56 eV (4% of ωB97M-V's).", "of_which_eV": {"zero-point": -0.2, "spin–orbit": -0.06}, "dissociation_energy_of_Pt(OH)(dmap)⁺_into_these_in_ωB97M-V_eV": 5.9}, {"dissociative ionisation": "e⁻ + Pt(OH)(dmap) → Pt(OH) + dmap⁺ (rearranged) + 2 e⁻", "eV": {"ωB97M-V": 8.36, "PBE0-D3(BJ)": 8.41, "r²SCAN-D4": 8.59, "B2GP-PLYP-D3(BJ)": 8.56}, "agreement": "They agree on its sign, and span 0.23 eV (3% of ωB97M-V's).", "of_which_eV": {"zero-point": -0.08, "spin–orbit": -0.09}, "dissociation_energy_of_Pt(OH)(dmap)⁺_into_these_in_ωB97M-V_eV": 1.12}, {"dissociative attachment": "e⁻ + Pt(OH)(dmap) → Pt(OH)⁻ + dmap", "eV": {"ωB97M-V": 2.36, "PBE0-D3(BJ)": 2.21, "r²SCAN-D4": 2.21, "B2GP-PLYP-D3(BJ)": 2.48}, "agreement": "They agree on its sign, and span 0.27 eV (11% of ωB97M-V's).", "of_which_eV": {"zero-point": -0.2, "spin–orbit": 0.04}, "dissociation_energy_of_Pt(OH)(dmap)⁻_into_these_in_ωB97M-V_eV": 3.46}, {"dissociative attachment": "e⁻ + Pt(OH)(dmap) → Pt(OH) + dmap⁻", "eV": {"ωB97M-V": 2.26, "PBE0-D3(BJ)": 2.32, "r²SCAN-D4": 2.4, "B2GP-PLYP-D3(BJ)": 2.5}, "agreement": "They agree on its sign, and span 0.24 eV (11% of ωB97M-V's).", "of_which_eV": {"zero-point": -0.25, "spin–orbit": -0.09}, "dissociation_energy_of_Pt(OH)(dmap)⁻_into_these_in_ωB97M-V_eV": 3.36}, {"ion pair": "e⁻ + Pt(OH)(dmap) → Pt(OH)⁻ + dmap⁺ (rearranged) + e⁻", "eV": {"ωB97M-V": 6.66, "PBE0-D3(BJ)": 6.67, "r²SCAN-D4": 6.83, "B2GP-PLYP-D3(BJ)": 6.65}, "agreement": "They agree on its sign, and span 0.18 eV (3% of ωB97M-V's).", "of_which_eV": {"zero-point": -0.08, "spin–orbit": 0.04}}]}], "notes": ["In ωB97M-V the lowest dissociative ionisation here is e⁻ + Pt(OH)(dmap) → Pt(OH) + dmap⁺ (rearranged) + 2 e⁻, at 8.36 eV. It's the lowest in the other methods too.", "Of the thresholds given, the lowest whose ion keeps its own bonds is e⁻ + Pt(OH)(dmap) → Pt(dmap)⁺ + OH + 2 e⁻, at 10.29 eV.", "In ωB97M-V the lowest dissociative attachment here is e⁻ + Pt(OH)(dmap) → Pt(dmap) + OH⁻, at 2.24 eV. Another is lower in PBE0-D3(BJ) and r²SCAN-D4."]}, "structures": [{"species": "Pt(OH)(dmap)", "spin": "singlet", "spins_relaxed": ["singlet", "triplet"], "electronic_energies_of_other_low_spins_over_this_one_eV": {"triplet": {"ωB97M-V": 0.42, "PBE0-D3(BJ)": 0.36, "r²SCAN-D4": 0.29, "B2GP-PLYP-D3(BJ)": 0.53}}, "in_ωB97X-D3(BJ)": {"parts": [{"part": "Pt", "count": 1, "Hirshfeld_charge_e": 0.27}, {"part": "OH", "count": 1, "distances_Å": {"Pt–O": 1.912}, "Hirshfeld_charge_e": -0.26}, {"part": "dmap", "count": 1, "distances_Å": {"Pt–O": 1.939, "Pt–N": 2.086}, "Hirshfeld_charge_e": -0.01}], "angles_degrees": {"N–Pt–O": [82, 162], "O–Pt–O": [116]}, "zero_point_energy_eV": 5.142, "atoms_Å": "Pt 0.000 0.000 0.000; O -1.678 0.526 0.749; H -2.390 0.451 0.100; O 0.953 1.347 -1.018; C 1.946 0.833 -1.869; C 2.827 1.977 -2.350; C 2.710 -0.201 -1.062; N 1.701 -1.117 -0.458; C 1.333 -2.179 -1.420; C 2.241 -1.741 0.765; H 1.492 0.339 -2.754; H 3.603 1.619 -3.045; H 2.209 2.723 -2.871; H 3.311 2.472 -1.493; H 3.226 0.315 -0.239; H 3.447 -0.781 -1.644; H 0.548 -2.807 -0.979; H 2.214 -2.801 -1.657; H 0.944 -1.726 -2.339; H 2.476 -0.958 1.496; H 1.482 -2.410 1.193; H 3.151 -2.321 0.532"}}, {"species": "Pt(OH)(dmap)⁺", "spin": "doublet", "⟨S²⟩_in_ωB97M-V": 0.76, "spins_relaxed": ["doublet", "quartet"], "starts_relaxed": {"by the learned potential": 32, "by DFT": 4}, "in_ωB97X-D3(BJ)": {"parts": [{"part": "Pt", "count": 1, "Hirshfeld_charge_e": 0.65, "Hirshfeld_spin": 0.5}, {"part": "OH", "count": 1, "distances_Å": {"Pt–O": 1.902}, "Hirshfeld_charge_e": -0.16, "Hirshfeld_spin": 0.21}, {"part": "dmap", "count": 1, "distances_Å": {"Pt–O": 1.873, "Pt–N": 1.991}, "Hirshfeld_charge_e": 0.51, "Hirshfeld_spin": 0.29}], "angles_degrees": {"N–Pt–O": [87, 93], "O–Pt–O": [178]}, "zero_point_energy_eV": 5.172, "atoms_Å": "Pt 0.000 0.000 0.000; O -0.352 -1.790 -0.539; H -0.579 -2.411 0.169; O 0.280 1.782 0.504; C 0.484 2.700 -0.579; C 1.374 3.845 -0.127; C 1.082 1.900 -1.726; N 0.344 0.589 -1.871; C 1.178 -0.397 -2.616; C -0.966 0.764 -2.566; H -0.510 3.094 -0.857; H 0.910 4.359 0.726; H 2.361 3.471 0.183; H 1.507 4.575 -0.940; H 2.126 1.649 -1.492; H 1.047 2.424 -2.693; H 2.120 -0.558 -2.078; H 1.381 0.019 -3.615; H 0.629 -1.342 -2.695; H -1.575 1.506 -2.037; H -1.486 -0.202 -2.585; H -0.767 1.105 -3.593"}}, {"species": "Pt(OH)(dmap)⁻", "spin": "doublet", "⟨S²⟩_in_ωB97M-V": 0.75, "spins_relaxed": ["doublet", "quartet"], "starts_relaxed": {"by the learned potential": 28, "by DFT": 4}, "in_ωB97X-D3(BJ)": {"parts": [{"part": "Pt", "count": 1, "Hirshfeld_charge_e": -0.02, "Hirshfeld_spin": 0.84}, {"part": "OH", "count": 1, "distances_Å": {"Pt–O": 2.041}, "Hirshfeld_charge_e": -0.45, "Hirshfeld_spin": 0.02}, {"part": "dmap", "count": 1, "distances_Å": {"Pt–O": 2.064, "Pt–N": 2.27}, "Hirshfeld_charge_e": -0.53, "Hirshfeld_spin": 0.14}], "angles_degrees": {"N–Pt–O": [82, 95], "O–Pt–O": [176]}, "zero_point_energy_eV": 5.022, "atoms_Å": "Pt 0.000 0.000 0.000; O -0.872 0.593 1.747; H -1.506 -0.091 1.988; O 0.973 -0.510 -1.747; C 2.313 -0.713 -1.501; C 3.103 -0.764 -2.815; C 2.882 0.401 -0.598; N 2.116 0.502 0.650; C 2.504 -0.492 1.642; C 2.109 1.837 1.233; H 2.499 -1.686 -0.974; H 4.178 -0.965 -2.652; H 2.689 -1.558 -3.457; H 2.995 0.193 -3.354; H 2.760 1.352 -1.140; H 3.964 0.255 -0.382; H 1.788 -0.453 2.475; H 3.534 -0.306 2.019; H 2.457 -1.495 1.197; H 1.775 2.560 0.476; H 1.380 1.852 2.057; H 3.117 2.130 1.604"}}], "notes_on_the_results": {"doubts": ["In ωB97M-V, Pt(OH)(dmap) at the anion's structure is a mixture of spins (⟨S²⟩ is 0.15, against 0.00 for a pure singlet), and no energy is corrected for that.", "The run of Pt(OH)(dmap) at the anion's structure with spin–orbit coupling didn't converge in its own spin, so its values lack that shift."]}, "run_times": ["ωB97X-D3(BJ) relaxations of a neutral species, with its vibrations, and its single points in four functionals and with spin–orbit coupling, and its ions at that structure, its Hartree–Fock orbitals and its dipole in small fields, in PySCF (22 atoms): 1,931 s on 16 vCPUs (Intel Xeon).", "search over the ions' shapes, conformers and spins, with the learned potential OrbMol-v2, 4 runs (3 to 22 atoms): 15 to 360 s each on 4 vCPUs (AMD EPYC).", "ωB97X-D3(BJ) relaxations of a cation, with its vibrations, and its single points in four functionals and with spin–orbit coupling, in PySCF (22 atoms): 1,840 s on 16 vCPUs (AMD EPYC).", "ωB97X-D3(BJ) relaxations of an anion, with its vibrations, and its single points in four functionals and with spin–orbit coupling, in PySCF (22 atoms): 2,640 s on 16 vCPUs (AMD EPYC).", "ωB97X-D3(BJ) relaxations of a neutral species, with its vibrations, and its single points in four functionals and with spin–orbit coupling, and its ions at that structure, its Hartree–Fock orbitals and its dipole in small fields, in PySCF, 2 runs (19 to 20 atoms): 1,452 to 2,976 s each on 8 vCPUs (AMD EPYC, Intel Xeon).", "ωB97X-D3(BJ) relaxations of a cation, with its vibrations, and its single points in four functionals and with spin–orbit coupling, in PySCF, 2 runs (19 to 20 atoms): 939 to 1,106 s each on 8 vCPUs (AMD EPYC, Intel Xeon).", "ωB97X-D3(BJ) relaxations of an anion, with its vibrations, and its single points in four functionals and with spin–orbit coupling, in PySCF, 2 runs (19 to 20 atoms): 737 to 2,832 s each on 8 vCPUs (AMD EPYC, Intel Xeon).", "ωB97X-D3(BJ) relaxations of a neutral species, with its vibrations, and its single points in four functionals and with spin–orbit coupling, and its ions at that structure, its Hartree–Fock orbitals and its dipole in small fields, in PySCF, 2 runs (2 to 3 atoms): 21 to 431 s each on 4 vCPUs (AMD EPYC).", "ωB97X-D3(BJ) relaxations of a cation, with its vibrations, and its single points in four functionals and with spin–orbit coupling, in PySCF, 2 runs (2 to 3 atoms): 16 to 233 s each on 4 vCPUs (AMD EPYC).", "ωB97X-D3(BJ) relaxations of an anion, with its vibrations, and its single points in four functionals and with spin–orbit coupling, in PySCF, 2 runs (2 to 3 atoms): 16 to 276 s each on 4 vCPUs (AMD EPYC).", "search over shapes, conformers and spins, with the learned potential OrbMol-v2 (3 atoms): 11 s on 4 vCPUs (AMD EPYC).", "a repeat of two charges' ωB97M-V single points, for the orbital between them, in PySCF (22 atoms): 125 s on 16 vCPUs (AMD EPYC)."]}